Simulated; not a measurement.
{"formula": "VNiAs", "space_group": "P-62m", "property": "plasma frequency and Fermi velocity", "method": {"name": "r²SCAN", "program": "The DFT code and BoltzTraP2 26.3.1", "known_error": "In our tests on 28 metals, its plasma frequencies missed the measured ones by 13% in the median and were mostly too high, most of all in the magnets Fe and FeSn, at 1.7 and 2.6 times the measured."}, "notes": ["BoltzTraP2 interpolated the bands from 463 irreducible k-points. The sums over the Fermi surface are at 300 K, without spin–orbit coupling, averaged over magnetic domains. The plasma frequency is Drude's, unscreened. All electrons are taken to have one mean free path λ, which isn't calculated. Correlations that make electrons heavier are left out.", "These are the figures of the magnetic order that is given, and can change much with that order.", "The remaining notes are on the crystal's structure and ground state.", "r²SCAN can give a metal moments that are too large, or that the real one lacks, and can choose the wrong order.", "r²SCAN's large moments on V made several metals' volumes over 5% too large in our tests."], "caution": "The crystal's structure or ground state is in some doubt; see the notes after the results.", "structure": {"cell": {"a": 6.084, "c": 3.717}, "sites": [["V", "3f", 0.4143, 0, 0], ["Ni", "3g", 0.7484, 0, 0.5], ["As", "1a", 0, 0, 0], ["As", "2d", "1/3", "2/3", 0.5]], "relaxed_in": "r²SCAN", "starting_structure": "a calculated one from the Open Quantum Materials Database"}, "values": {"plasma_frequency_eV": 1.69, "rms_fermi_velocity_1e5_m_per_s": 1.31, "resistivity_times_mean_free_path_1e-16_ohm_m2": 24.5, "lowest_plasma_frequency_eV": 1.08, "highest_plasma_frequency_eV": 2.5, "resistivity_times_mean_free_path_along_best_axis_1e-16_ohm_m2": 11.5, "resistivity_times_mean_free_path_along_worst_axis_1e-16_ohm_m2": 55.9}, "ground_state": {"method": "r²SCAN", "program": "dft", "energy_above_hull_meV_per_atom": 11, "magnetic_order": "antiferromagnetic"}, "notes_on_the_results": {"notes": ["The plasma frequency is 1.08 eV in the ab plane and 2.50 along c, with a root mean square of 1.69. On their own k-mesh, these sums have 0.84 states per eV and atom at the Fermi level.", "The resistivity times λ is 55.9 × 10⁻¹⁶ Ω m² in the ab plane and 11.5 along c, with a harmonic mean of 24.5.", "The remaining notes are on the crystal's structure and ground state.", "The crystal lies 11 meV per atom above another structure of this formula, one from the Materials Project in space group Pnma.", "A non-collinear magnetic order, of which none was calculated, is likely to be lower.", "In its magnetic order, a distortion shifts atoms by up to 0.03 Å, which is averaged out in the structure that is given."]}, "run_times": {"this_property": ["r²SCAN single point with band energies, 6 runs (18 atoms, 384 k-points, spin-polarised): from 60 s (bands at 72 k-points) to 2.6 min (bands at 320 k-points) on 16 vCPUs (AMD EPYC), summing to 11 min.", "BoltzTraP2, band interpolation and Boltzmann transport, 3 runs (18 atoms, 16 bands): from 6 s (72 irreducible k-points) to 7 s (463 irreducible k-points) on 4 vCPUs (AMD EPYC), summing to 19 s.", "Together these used 3.0 vCPU-hours."]}}